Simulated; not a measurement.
{"formula": "W2Mn3Si", "space_group": "R-3m", "property": "altermagnetism and spin splitting", "method": {"name": "r²SCAN", "program": "dft", "known_error": "Its classing of a given order agreed with a second analysis for all 137 antiferromagnets in our tests, so it is as sure as the calculated order and structure."}, "notes": ["The values leave out spin–orbit coupling.", "The remaining notes are on the crystal's structure and ground state.", "r²SCAN can give a metal moments that are too large, or that the real one lacks, and can choose the wrong order."], "values": {"is_altermagnet": false, "largest_spin_moment_within_a_sphere_μB": 1.94}, "structure": {"cell": {"a": 4.761, "c": 11.652}, "sites": [["W", "6c", 0, 0, 0.3748], ["Mn", "9d", 0.5, 0, 0.5], ["Si", "3a", 0, 0, 0]], "relaxed_in": "r²SCAN", "starting_structure": "a calculated one from the Alexandria database"}, "ground_state": {"method": "r²SCAN", "program": "dft", "energy_above_hull_meV_per_atom": 50, "magnetic_order": "antiferromagnetic"}, "notes_on_the_results": {"notes": ["In the calculated order, spins are parallel out to 2.38 Å, and opposed in half of the Mn–Mn pairs at 4.12 Å and in half at 4.76 Å. The real crystal's pattern can be another.", "It isn't an altermagnet, since a translation takes one spin's atoms to the other's, which makes the two spins' bands the same at every k-point. None of the orders that were searched is one."]}}